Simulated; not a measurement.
{"formula": "GdFe2GeP", "space_group": "I4mm", "property": "electric field gradients and quadrupole couplings", "method": {"name": "r²SCAN", "program": "dft", "known_error": "In our tests on 74 crystals, none a known magnet or with a U, 83 quadrupole couplings lay typically 10% from the measured ones, but small ones can be far off, and in four salts with nearly degenerate d orbitals Fe's Mössbauer splittings were mostly 1.6 to 3 times too large."}, "notes": ["The gradients are for atoms at rest. Vzz is the tensor's principal value of largest size. A coupling is the size of eQVzz/h, for the isotope's tabulated quadrupole moment Q (Stone, IAEA, INDC(NDS)-0833, 2021).", "Spin–orbit coupling is left out, which can move the gradients at and beside Gd. In our tests it moved some heavy elements' by next to nothing, and Bi's in Bi₂Se₃ by over half.", "The gradient at Gd is less sure than the known error says: in our tests on three metals, Gd's was 0.4 to 1.6 times the measured one.", "The gradients are those of the magnetic state, whose order, uneven filling of the orbitals or slight distortion can give a site a gradient or an asymmetry that the structure's symmetry forbids. Where it makes a site's atoms differ, the largest is given. An NQR line leaves out the hyperfine field of that order, which would split it.", "The remaining notes are on the crystal's structure and ground state.", "r²SCAN puts the magnetic metals Cr, Fe and Co too low in energy beside many of their compounds, so one that has been made can seem unstable, most of all where that element is among its competing phases.", "r²SCAN can give a metal moments that are too large, or that the real one lacks, and can choose the wrong order."], "caution": "Some of these results are doubtful; see the notes after them.", "values": {"sites": {"Gd": {"Vzz_1e21_V_per_m2": -7.54, "asymmetry": 0.35, "Vzz_axis": "along c", "isotope": "155Gd", "quadrupole_coupling_size_MHz": 232, "highest_NQR_line_MHz": 118}, "Fe": {"Vzz_1e21_V_per_m2": -1.09, "asymmetry": 0.63}, "Ge": {"Vzz_1e21_V_per_m2": 9.61, "asymmetry": 0.27, "isotope": "73Ge", "quadrupole_coupling_size_MHz": 45.5, "highest_NQR_line_MHz": 7.54}, "P": {"Vzz_1e21_V_per_m2": 5.39, "asymmetry": 0.17}}}, "structure": {"cell": {"a": 3.938, "c": 10.166}, "sites": [["Gd", "2a", 0, 0, 0], ["Fe", "4b", 0, 0.5, 0.2373], ["Ge", "2a", 0, 0, 0.3719], ["P", "2a", 0, 0, 0.6239]], "relaxed_in": "r²SCAN", "starting_structure": "a calculated one from the Open Quantum Materials Database"}, "ground_state": {"method": "r²SCAN", "program": "dft", "energy_above_hull_meV_per_atom": 119, "magnetic_order": "antiferromagnetic"}, "notes_on_the_results": {"notes": ["At Fe, Ge and P, a coarser mesh of k-points may change the gradient by up to a quarter, or by 0.04 × 10²¹ V/m² where it is small.", "The remaining notes are on the crystal's structure and ground state.", "In its magnetic order, a distortion strains the crystal by up to 1.5% and shifts atoms by up to 0.01 Å, which is averaged out in the structure that is given."]}, "run_times": {"this_property": ["r²SCAN single point with electric field gradients, 2 runs (10 atoms, spin-polarised): 5.4 min (1,320 k-points) and 9.6 min (2,730 k-points) on 16 vCPUs (Intel Xeon)."]}}